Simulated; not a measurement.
{"formula": "HgCdSnSe4", "space_group": "I-4", "property": "Mössbauer parameters", "of": {"nucleus": "119Sn"}, "method": {"name": "r²SCAN+rVV10", "program": "dft", "known_error": "In our tests its isomer shifts missed 27 measured ones by 0.12 mm/s on average, and its splittings were typically a quarter off, and too large for tin(II)."}, "notes": ["The parameters are for atoms at rest. Velocities are for the γ ray of 23.87 keV. The splitting has the sign of eQVzz, for the excited level's tabulated quadrupole moment Q of −132 mb (Stone, IAEA, INDC(NDS)-0833, 2021).", "The isomer shift is against CaSnO₃ or SnO₂, from the density at the nucleus by a straight line that is fitted to the measured shifts of 27 sites. How well it ranks similar crystals hasn't been tested.", "Spin–orbit coupling is left out, which can move the gradients at and beside Hg and Sn. In our tests it moved some heavy elements' by next to nothing, and Bi's in Bi₂Se₃ by over half.", "The remaining notes are on the crystal's structure and ground state.", "Without spin–orbit coupling, a narrow gap in r²SCAN+rVV10 of a compound of Sb, Te, Hg or Tl can be too wide as well as too narrow.", "With spin–orbit coupling a gap in r²SCAN+rVV10 is usually too narrow, so it needn't be nearer the real one than the gap without."], "values": {"sites": {"Sn": {"isomer_shift_mm_per_s": 1.61, "quadrupole_splitting_mm_per_s": 0.15, "Vzz_1e21_V_per_m2": -1.76, "asymmetry": 0, "Vzz_axis": "along c"}}}, "structure": {"cell": {"a": 5.83, "c": 11.61}, "sites": [["Hg", "2a", 0, 0, 0], ["Cd", "2c", 0, 0.5, 0.25], ["Sn", "2b", 0, 0, 0.5], ["Se", "8g", 0.2099, 0.2697, 0.637]], "relaxed_in": "r²SCAN+rVV10", "starting_structure": "a calculated one from the Open Quantum Materials Database"}, "ground_state": {"method": "r²SCAN+rVV10", "program": "dft", "energy_above_hull_meV_per_atom": 14, "magnetic_order": "none"}, "notes_on_the_results": {"notes": ["By Löwdin's projections, Sn's valence shell holds 1.27 s and 2.08 p electrons, of which the p orbital along the axis of Vzz holds 0.69 electrons, and the two across it 0.70 each on average. These counts move charge from anions to cations, so they compare only between sites with like neighbours, and to about 0.03 electron. In our tests an imbalance of under 0.2 electron followed the gradient poorly. In a few test crystals an s electron was worth about +3.6 mm/s of shift, and a p electron −0.4."]}, "run_times": {"this_property": ["r²SCAN+rVV10 single point with electric field gradients (7 atoms, 200 k-points): 35 s on 4 vCPUs (Intel Xeon).", "r²SCAN+rVV10 single point (7 atoms, 200 k-points): 45 s on 4 vCPUs (Intel Xeon).", "Together these used 5.3 vCPU-minutes."]}}